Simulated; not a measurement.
{"formula": "CaMnPd6", "space_group": "P4/mmm", "property": "altermagnetism and spin splitting", "method": {"name": "r²SCAN", "program": "dft", "known_error": "Its classing of a given order agreed with a second analysis for all 137 antiferromagnets in our tests, so it is as sure as the calculated order and structure."}, "notes": ["In the calculated order, spins are parallel out to 5.66 Å, and opposed in 1/3 of the Mn–Mn pairs at 8.00 Å and in half at 8.94 Å. The real crystal's pattern can be another.", "The remaining notes are on the crystal's structure and ground state.", "r²SCAN can give a metal moments that are too large, or that the real one lacks, and can choose the wrong order."], "structure": {"cell": {"a": 4.001, "c": 7.998}, "sites": [["Ca", "1a", 0, 0, 0], ["Mn", "1b", 0, 0, 0.5], ["Pd", "1c", 0.5, 0.5, 0], ["Pd", "1d", 0.5, 0.5, 0.5], ["Pd", "4i", 0, 0.5, 0.2661]], "relaxed_in": "r²SCAN", "starting_structure": "a calculated one from the Alexandria database"}, "values": {"is_altermagnet": false, "largest_spin_moment_within_a_sphere_μB": 4.2}, "ground_state": {"method": "r²SCAN", "program": "dft", "energy_above_hull_meV_per_atom": 40, "magnetic_order": "antiferromagnetic"}, "notes_on_the_results": {"notes": ["It isn't an altermagnet, since a translation takes one spin's atoms to the other's, which makes the two spins' bands the same at every k-point. None of the orders that were searched is one."]}}